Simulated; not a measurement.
{"formula": "AgCrPuO6", "space_group": "P-31c", "property": "relaxed structure and formation energy", "method": {"name": "r²SCAN", "program": "dft", "known_error": "On compounds of Pa to Cm in our tests, with or without rVV10, it missed over 50 measured formation enthalpies by 0.07 to 0.08 eV per atom and 147 volumes by 2.2% on average."}, "notes": ["A learned potential took the relaxation's first steps, and DFT finished it. No distortion of lower symmetry was looked for, except any that an order of spins or orbitals brings, so the crystal may be unstable against one.", "The values with spin–orbit coupling rest on a further run, with no atom moved and the spins started along c. All the others leave it out. With Pa to Cm we haven't tested the coupling's effect on the formation energy against measurement, and it can differ much between functionals and between programs.", "The hull is built from a list of measured and predicted phases of these elements, in the same method. Most of those were relaxed by a learned potential and then loosely by DFT, which in a few left the potential's cell as it was.", "In our tests the cohesive energies of 22 transition metals missed by 0.4 eV per atom on average, and a compound carries its elements' errors in proportion.", "In our tests the cohesive energies of Th to Cm missed by up to 1 eV per atom.", "The density takes Pu's mass number as 244.", "The states at the Fermi level are averaged over about 0.1 eV.", "Our list of phases has no other structure of this formula, so none was compared.", "A partly filled 5f shell has several states in r²SCAN, and a calculation can end in one that is up to 0.1 eV per atom above the lowest, with another gap and another ranking of the magnetic orders.", "The moments on plutonium are the spins alone, without the orbital moment, which opposes the spin and is usually as large or larger. The real moments on plutonium, and their order, may be quite different, or they may vanish.", "Plutonium has no stable isotope, so this crystal is radioactive.", "r²SCAN puts the filled 5f levels of plutonium too high and the empty ones too low, which can close a gap, and then makes its magnetic order unreliable.", "Without a U, r²SCAN can turn an insulating oxide or halide with moments into a metal.", "r²SCAN can give a metal moments that are too large, or that the real one lacks, and can choose the wrong order."], "caution": "Some of these results are doubtful; see the notes after them.", "structure": {"cell": {"a": 5.229, "c": 9.504}, "sites": [["Ag", "2b", 0, 0, 0], ["Cr", "2c", "1/3", "2/3", 0.25], ["Pu", "2d", "2/3", "1/3", 0.25], ["O", "12i", 0.0149, 0.3724, 0.1399]], "relaxed_in": "r²SCAN", "before_relaxation": {"source": "a calculated one from the Alexandria database", "space_group": "P-31c", "cell": {"a": 5.319, "c": 9.625}, "sites": [["Ag", "2b", 0, 0, 0], ["Cr", "2c", "1/3", "2/3", 0.25], ["Pu", "2d", "2/3", "1/3", 0.25], ["O", "12i", 0.0044, 0.3655, 0.1394]]}}, "values": {"formation_energy_eV_per_atom": -1.864, "energy_above_hull_meV_per_atom": 180, "cohesive_energy_eV_per_atom": 4.82, "band_gap_eV": 0.0, "states_at_fermi_level_per_eV_per_atom": 0.36, "unenhanced_sommerfeld_coefficient_mJ_per_K2_per_mol_of_atoms": 0.85, "density_g_per_cm3": 7.38, "volume_Å3_per_atom": 12.5, "magnetic_order": "ferrimagnetic", "kind_of_order_is_decided_in_this_method": true, "net_moment_μB_per_formula_unit": 3.0, "formation_energy_with_spin_orbit_eV_per_atom": -1.928, "band_gap_with_spin_orbit_eV": 0.0, "states_at_fermi_level_with_spin_orbit_per_eV_per_atom": 0.35, "dimensions_of_bonding": 3, "is_polar": false, "nearest_neighbours_Å": {"Cr–O": 1.92, "Pu–O": 2.02, "Ag–O": 2.33}, "neighbours": {"Ag": "6 O at 2.33 Å [AgO₆ octahedron]", "Cr": "6 O at 1.92 Å [CrO₆ octahedron, angles 82 to 93°]", "Pu": "6 O at 2.02 Å [PuO₆ octahedron, angles 77 to 96°]", "O": "1 Cr at 1.92 Å, 1 Pu at 2.02 Å and 1 Ag at 2.33 Å"}, "shortest_distances_of_other_pairs_Å": {"Cr–Pu": 3.02, "Ag–Cr": 3.84, "Ag–Pu": 3.84}, "lowest_mixture_of_other_formulas": [{"formula": "CrPuO6", "space_group": "P-1", "share_of_atoms": 0.444, "formation_energy_eV_per_atom": -2.231, "structure_is_from": "our own calculations"}, {"formula": "Ag2CrO4", "space_group": "Pnma", "share_of_atoms": 0.389, "formation_energy_eV_per_atom": -1.17, "structure_is_from": "the Materials Project"}, {"formula": "PuO2", "space_group": "Fm-3m", "share_of_atoms": 0.167, "formation_energy_eV_per_atom": -3.581, "structure_is_from": "the Materials Project"}], "energy_above_that_mixture_meV_per_atom": 180}, "notes_on_the_results": {"notes": ["Through its 6 O, Ag shares corners with 6 Cr and 6 Pu. Through its 6 O, Cr shares edges with 3 Pu, and corners with 6 Ag. Through its 6 O, Pu shares edges with 3 Cr, and corners with 6 Ag.", "The formation energy is relative to fcc Ag, antiferromagnetic bcc Cr, distorted δ-Pu (not its usual form, antiferromagnetic in r²SCAN, unlike the real metal) and O₂ molecules.", "The Cr ions lie on a symmetry axis and, by a rough count from the net moment, may have their d level partly filled, and no run started from a Jahn–Teller distortion that alternates from ion to ion. So r²SCAN could have missed a gap that needs such a distortion, or an order of the orbitals or charges."]}, "run_times": {"relaxation_and_ground_state": ["The learned potential PET-OMat, first guess at the structure, which DFT may not use (18 atoms): 10 s on 4 vCPUs (AMD EPYC).", "r²SCAN single point, 13 runs (18 atoms): from 23 s (108 k-points, light settings) to 2.5 min (75 k-points, spin-polarised, light settings) on 4 vCPUs (Intel Xeon), summing to 13 min.", "r²SCAN single point, 31 runs (spin-polarised): from 13 s (18 atoms, 108 k-points, light settings) to 3.0 min (36 atoms, 54 k-points, light settings) on 16 vCPUs, summing to 29 min.", "r²SCAN relaxation, 2 runs (18 atoms, 196 k-points, spin-polarised): 86 s (5 steps) and 1.9 min (6 steps) on 16 vCPUs.", "r²SCAN single point with band energies, 3 runs (18 atoms, 600 k-points, spin-polarised): from 30 s (bands at 31 k-points) to 73 s (bands at 12 k-points) on 16 vCPUs, summing to 2.5 min.", "r²SCAN single point with density of states (18 atoms, 108 k-points, 864-point k-mesh for the density of states, spin-polarised): 30 s on 16 vCPUs (Intel Xeon).", "r²SCAN+SOC single point with density of states (18 atoms, 108 k-points, 864-point k-mesh for the density of states): 7.4 min on 16 vCPUs (Intel Xeon).", "Together these used 12 vCPU-hours."]}}